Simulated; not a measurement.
{"formula": "CuPdP2O7", "space_group": "C2/c", "property": "magnetic ordering temperature, exchange couplings and magnons", "method": {"name": "r²SCAN+U (U = 3 eV on Cu) fit to collinear orders' energies, with a classical Monte Carlo", "program": "The DFT code and UppASD 6.0.2", "known_error": "Our tests had too few crystals with such spins to give its error."}, "notes": ["These values belong to the calculated collinear order, which may well not be the real one, and another order would have others.", "The couplings are from the energies of collinear orders, with the relaxed crystal held. 16 runs were made, in cells of up to 44 atoms. The k-meshes have 18 to 36 points.", "Without a U, this fit gave KCuF₃ five times its measured temperature, so with spins on Cu its temperatures may be far too high.", "The model leaves out anisotropy, which can hold a collinear order against a small gain.", "The Curie–Weiss temperature is much rougher than an ordering temperature, and can have the wrong sign where couplings compete.", "A coupling's neighbours are the number of such pairs that an atom of its first site has, on average.", "With the same couplings, quantum spins S would have mean-field and Curie–Weiss temperatures (S + 1)/S times as large as these classical ones.", "With a U the couplings and magnons may still be too strong. Classical spins order too low, which can hide that in the temperature.", "The remaining notes are on the crystal's structure and ground state.", "In our tests on ten oxides and oxychlorides of divalent Cu, the gap in r²SCAN with a U missed measured ones by 0.4 eV on average, and was from 1.0 too narrow to 0.4 too wide.", "r²SCAN+U can choose the wrong magnetic order, or give one to a crystal that really has none.", "Where Cu is beyond divalent, the gap and the moments can be false: r²SCAN with a U gave both to LaCuO₃, whose films are paramagnetic metals (Wang et al., arXiv:2504.07369, 2025)."], "caution": "Some of these results are doubtful; see the notes after them.", "structure": {"cell": {"a": 12.959, "b": 5.145, "c": 8.156, "beta": 99.4}, "sites": [["Cu", "4c", 0.25, 0.25, 0], ["Pd", "4a", 0, 0, 0], ["P", "8f", 0.1114, 0.3716, 0.2657], ["O", "4e", 0, 0.5137, 0.25], ["O", "8f", 0.1126, 0.265, 0.0872], ["O", "8f", 0.1154, 0.159, 0.3957], ["O", "8f", 0.1941, 0.4238, 0.8006]], "relaxed_in": "r²SCAN+U (U = 3 eV on Cu)", "starting_structure": "a guess, made by putting other elements into another crystal's structure, and relaxing or resizing it with learned potentials"}, "values": {"curie_temperature_K": null, "mean_field_temperature_K": null, "curie_weiss_temperature_K": 1.6, "model_keeps_the_order": false, "magnon_bandwidth_meV": null, "mean_spins_with_what_they_induce_μB": {"Cu": 1.0}, "chief_couplings": [{"pair": "Cu–Cu", "distance_Å": 4.82, "neighbours": 4, "J_meV": 0.12}, {"pair": "Cu–Cu", "distance_Å": 6.97, "neighbours": 2, "J_meV": 0.2}, {"pair": "Cu–Cu", "distance_Å": 6.97, "neighbours": 2, "J_meV": -0.09}, {"pair": "Cu–Cu", "distance_Å": 8.2, "neighbours": 2, "J_meV": -0.15}]}, "ground_state": {"method": "r²SCAN+U", "program": "dft", "energy_above_hull_meV_per_atom": 0, "magnetic_order": "ferromagnetic", "kind_of_order_is_decided_in_this_method": false}, "notes_on_the_results": {"notes": ["Some of its fitted couplings may be false, so none of these values can be relied on.", "They are fitted to E = −Σ J e·e over pairs of unit vectors, so a positive J favours parallel spins. There are 7 couplings, out to 8.2 Å, which take in those of longer bonds. Of the couplings, 3 are too small to tell from none, and taken as none. The fit misses the energies by 0.02 meV per spin, where those energies span 0.81 meV per spin. So large a misfit could hide weak couplings that matter, so the results are rough. One of the orders lies 0.08 meV per spin below the calculated order.", "All of one atom's couplings add up to: Cu +0.42 meV.", "Cooled in UppASD, the model ends in a spiral or canted state, 0.11 meV per spin below this order. That gain is 35.5% of the cooled state's energy. In that state the Cu–Cu pairs at 4.82 Å that are parallel in this order have a mean cosine of 0.00, and the Cu–Cu pairs at 6.97 Å that are parallel in this order have a mean cosine of 0.00.", "In a classical Monte Carlo (UppASD) the cooled state orders at 1.0 K, against 2.5 K in mean field. Since that state isn't the collinear order that was calculated, neither of its temperatures is given as a value.", "The fit has strong couplings of opposite signs at about 7.0 Å. They may stand in for a longer bond that it lacks, in which case its ordering temperature and magnons may be far off.", "The remaining notes are on the crystal's structure and ground state.", "The magnetic order is undecided, since the lowest states are too close to rank with confidence.", "The gap depends on the order: in r²SCAN+U and on the same k-points, another state, with opposed spins and no net moment, has a gap that is 0.16 eV wider."]}, "run_times": {"this_property": ["r²SCAN+U single point, 15 runs (spin-polarised): from 12 s (22 atoms, 36 k-points) to 42 s (44 atoms, 18 k-points) on 16 vCPUs (AMD EPYC), summing to 6.5 min.", "r²SCAN+U single point (22 atoms, 36 k-points, spin-polarised): 23 s on 4 vCPUs (AMD EPYC).", "UppASD, classical Heisenberg Monte Carlo temperature scan with the model's ground state (2 spins and 10 couplings per cell, supercells of some thousands of spins): 26 s on 16 vCPUs (AMD EPYC).", "Together these used 1.9 vCPU-hours."]}}